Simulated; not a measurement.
{"material": "amorphous Y₂O₃", "defect": "Nb in place of Y", "method": "These results are calculated by density functional theory, in the hybrid HSE06 unless a key names another functional. The film is modelled by 6 periodic cells, with no surface, which were chosen from 12 for a low energy and a wide gap. First the learned potential PET-MAD-S 1.6 quenched them from the melt at about 600 K/ps, with springs to keep hot anions from pairing. r²SCAN then aged each by keeping whichever of over 100 local disturbances lowered it, and r²SCAN+rVV10 relaxed it to zero stress. Plain r²SCAN then relaxed its atoms once more. Each site is a random Y atom of a cell. The film only relaxes about the defect, and isn't melted or annealed with it, so an impurity that was there during growth may be bonded otherwise. Our plane-wave PAW DFT code relaxed each charge at fixed volume and spin, first in r²SCAN (500 eV) from distorted starts and from the neighbouring charges' structures, and then in HSE06 (450 eV) from the best of those, at the k-point (¼, ¼, ¼), with Γ too for the band edges. Spin–orbit coupling and zero-point motion are left out. Charged cells have Kumagai and Oba's correction, and vertical levels that of Gake et al., both in our own code, with the film's dielectric constants from perturbation theory in r²SCAN, at Γ in one to three of its cells.", "known_error": "In our tests, mostly on vacancies, H and main-group guests in oxides and nitrides, a site's thermodynamic level in HSE06 moved by 0.05 eV in VASP at the same structures (root mean square), by 0.2 in a cell four times as large, and by 0.2 with 60% more starts, which moved a mean of six sites by 0.1. Most hardly moved, and a few by 1 eV or more. Those starts moved HSE06's vertical levels by 0.4 eV, and formation energies in both HSE06 and r²SCAN by 0.2, apart from two sites in Si₃N₄. Where we compared them, HSE06's gaps of such cells lay from about 1.5 eV under measured ones (SiO₂ and AlN) to about 1 over (Nb₂O₅), so whether a level near an edge is in a real film's gap isn't settled.", "check_against_measurements": "In HSE06, eleven vertical levels in amorphous oxides were 0.9 eV from measured absorption, photoemission and detrapping energies (root mean square), which misses our bar of 0.6, though an absorption also has the attraction that these leave out. The error in a change was 1.2 eV, against 2.1 for predicting none. HSE06's thermodynamic levels in two silicate glasses failed against redox potentials in melts: under 80% of pairs were in order, and changes were worse than predicting none. A melt compensates each charge and these cells don't, and the errors follow the defect's charge, by about 1 eV for each unit.", "definitions": "A level is the Fermi level at which two relaxed charges are equal in energy, whatever barrier lies between them. A vertical level keeps the atoms of its first charge, and has no attraction between electron and hole. Each method's edges are its own highest filled and lowest empty levels of the same cell with nothing added. They can be tail states, and they and the film's own traps can lie on the miscoordinated atoms that a fast quench leaves. U is the level at which a charge gains an electron less that at which it loses one. It is given only at sites where every carrier is on or beside the defect, and the spin on the Nb changes in both steps with no bond between anions made or broken, so its mean needn't be the difference of the mean levels. A carrier counts as spread if under about half of it lies in a sphere of 15 atoms' volume. So small a cell can't hold a shallow, hydrogen-like state. A state with no unpaired electron is spin-restricted. Each method has its own state of each charge, which is the lowest that it found, except that one with a spread carrier has to be 0.7 eV lower to count, and one with a carrier trapped elsewhere 0.5 eV. Charges that weren't tried can be lower, as the film itself can trap further carriers. A bond is any contact within 0.45 Å of the covalent radii's sum that no third atom bridges at over 80°. Formation energies have the Fermi level at the method's own valence edge, and exchange atoms with bcc Nb and hcp Y. They leave out what the glass itself gained, where undoing the defect shows a gain. If the Nb held all the change, its formal valence would be the charge plus 3. An atom's spin or share is that in its Voronoi cell.", "charges_tried": ["+2", "+1", "0", "−1"], "site": "1 of 6", "place_angstrom": [3.43, 7.42, 3.22], "bonds_of_the_Y_that_was_there_in_r2scan": "O at 2.20, O at 2.24, O at 2.25, O at 2.25, O at 2.31 Å", "the_host_cells_atoms_by_number_of_bonds_in_r2scan": {"O": {"3": 5, "4": 50, "5": 8}, "Y": {"5": 7, "6": 25, "7": 10}}, "structure_before_relaxing_made_from_the_r2scan_host": {"lattice_angstrom": [[11.447, -0.63, -0.244], [-0.638, 11.466, -0.022], [-0.244, -0.023, 11.673]], "positions_angstrom": {"O1": [-1.3, 8.05, 9.41], "O2": [4.0, 6.81, 1.07], "O3": [8.8, 2.86, 5.85], "O4": [5.78, 7.63, 10.73], "O5": [1.81, 8.59, 10.9], "O6": [0.43, 0.44, 5.36], "O7": [6.65, 5.48, 5.06], "O8": [5.07, 10.52, 9.45], "O9": [8.83, 3.55, 8.6], "O10": [-0.7, 9.16, 1.56], "O11": [3.19, 5.46, 10.07], "O12": [2.24, 10.98, 5.9], "O13": [8.28, -0.29, 6.14], "O14": [6.26, 0.09, 3.66], "O15": [3.52, 0.38, 0.17], "O16": [0.03, 3.44, 5.48], "O17": [-0.06, -0.43, 8.0], "O18": [3.64, 8.21, 5.31], "O19": [1.57, 3.21, 3.0], "O20": [1.84, 8.87, 2.62], "O21": [0.8, 0.23, 2.47], "O22": [4.72, 2.77, 2.0], "O23": [3.01, 5.08, 6.77], "O24": [7.94, 8.95, 0.89], "O25": [8.37, 0.71, 9.54], "O26": [5.53, 4.9, 7.53], "O27": [2.99, 2.26, 8.83], "O28": [9.39, 0.52, 3.33], "O29": [6.64, 1.1, 11.92], "O30": [5.51, 8.12, 3.34], "O31": [0.7, 2.22, -0.08], "O32": [1.08, 6.11, 1.84], "O33": [-0.35, 8.97, 4.67], "O34": [5.81, 2.56, 5.43], "O35": [0.27, 5.18, 10.81], "O36": [4.89, 10.85, 6.35], "O37": [9.27, 5.97, 3.02], "O38": [9.59, -0.06, 0.45], "O39": [6.35, 5.49, 1.85], "O40": [11.61, 1.63, 8.48], "O41": [9.11, 3.28, -0.02], "O42": [0.09, 5.55, 8.01], "O43": [2.23, 10.83, 8.69], "O44": [5.15, 9.82, 0.6], "O45": [5.81, 1.82, 8.56], "O46": [5.98, 4.23, 10.79], "O47": [6.59, 8.0, 6.32], "O48": [10.36, 3.0, 2.43], "O49": [-0.21, 10.53, -0.76], "O50": [1.36, 8.22, 7.58], "O51": [3.91, 5.42, 4.12], "O52": [2.92, 2.34, 5.83], "O53": [8.22, 9.22, 4.02], "O54": [7.69, 6.01, 8.68], "O55": [8.14, 9.51, 9.65], "O56": [3.49, 0.3, 3.05], "O57": [7.76, 3.11, 3.06], "O58": [9.33, 6.18, -0.13], "O59": [0.42, 6.11, 4.71], "O60": [4.09, 7.62, 8.34], "O61": [9.28, 5.51, 5.91], "O62": [2.62, 3.92, 0.46], "O63": [9.37, 8.07, 6.42], "Y64": [1.16, 10.48, 4.11], "Y65": [1.22, 10.2, 0.86], "Y66": [7.77, 1.39, 4.68], "Y67": [0.34, 4.14, 1.16], "Y68": [1.62, 0.89, 7.28], "Y69": [4.86, 6.48, 6.02], "Y70": [3.28, 9.46, 7.07], "Y71": [6.36, 11.52, 7.91], "Y72": [11.13, 6.74, 6.16], "Y73": [5.57, 5.92, 9.46], "Y74": [9.8, 5.29, 9.64], "Y75": [4.41, 0.82, 4.96], "Y76": [7.59, 4.46, 6.9], "Y77": [2.62, 1.95, 1.62], "Y78": [8.35, 4.93, 1.28], "Y79": [1.99, 4.41, 4.89], "Y80": [5.32, 0.27, 1.66], "Y81": [4.69, 4.58, 0.61], "Y82": [-2.12, 10.66, 2.46], "Y83": [8.75, 1.7, 1.48], "Y84": [0.02, 1.93, 3.84], "Y85": [0.39, 9.52, 9.13], "Y86": [10.55, 3.02, 7.24], "Y87": [8.13, 7.09, 4.72], "Y88": [9.85, 4.14, 4.25], "Y89": [2.1, 6.53, 0.02], "Y90": [10.53, 0.22, 10.05], "Y91": [7.4, 2.61, 10.11], "Y92": [9.57, 10.1, 5.76], "Y93": [6.12, 7.79, 1.3], "Y94": [7.08, 10.56, -0.57], "Y95": [2.21, 6.3, 8.28], "Y96": [4.32, 3.16, 7.29], "Y97": [4.16, 0.7, 9.82], "Y98": [1.54, 3.42, 10.1], "Y99": [4.05, 8.82, 10.4], "Y100": [8.08, 8.0, 8.1], "Y101": [6.09, 9.63, 4.83], "Y102": [5.78, 4.07, 3.63], "Y103": [9.33, 8.27, 11.15], "Y104": [-0.12, 7.55, 2.96], "Nb105": [3.43, 7.42, 3.22]}}, "gap_in_hse06_ev": 5.4, "gap_in_r2scan_ev": 4.39, "levels": [{"charges": "+2/+1", "above_valence_edge_in_hse06_ev": 3.95, "below_conduction_edge_in_hse06_ev": 1.46, "above_valence_edge_in_r2scan_ev": 3.24}, {"charges": "+1/0", "above_valence_edge_in_hse06_ev": 4.43, "below_conduction_edge_in_hse06_ev": 0.97, "above_valence_edge_in_r2scan_ev": 3.62}, {"charges": "0/−1", "above_valence_edge_in_hse06_ev": 4.75, "below_conduction_edge_in_hse06_ev": 0.65, "above_valence_edge_in_r2scan_ev": 3.96}], "vertical_levels": [{"from_charge": "+2", "to_charge": "+1", "above_valence_edge_in_hse06_ev": 5.31, "below_conduction_edge_in_hse06_ev": 0.1}, {"from_charge": "+1", "to_charge": "+2", "above_valence_edge_in_hse06_ev": 2.56, "below_conduction_edge_in_hse06_ev": 2.84}, {"from_charge": "+1", "to_charge": "0", "above_valence_edge_in_hse06_ev": 5.67, "below_conduction_edge_in_hse06_ev": -0.27, "notes_on_hse06": ["Here it lies within the conduction band."]}, {"from_charge": "0", "to_charge": "+1", "above_valence_edge_in_hse06_ev": 2.94, "below_conduction_edge_in_hse06_ev": 2.47}, {"from_charge": "−1", "to_charge": "0", "above_valence_edge_in_hse06_ev": 3.49, "below_conduction_edge_in_hse06_ev": 1.92}], "u_by_charge_in_hse06_ev": {"+1": 0.48, "0": 0.32}, "states_in_hse06": [{"charge": "+2", "unpaired_electrons": 0, "lowest_of_the_charges_tried_at_fermi_levels": "below 3.95 eV", "formation_energy_in_r2scan_ev": -2.55, "correction_included_in_hse06_ev": 0.34, "bonds_of_the_added_Nb": "O at 1.85, O at 1.89, O at 1.93, O at 1.93, O at 2.08 Å", "unpaired_electrons_tried_in_either_method": [0], "starts": {"HSE06": 1, "r²SCAN": 8}, "largest_force_ev_per_angstrom": 0.026, "relaxed_positions_of_atoms_that_moved_over_0.15_angstrom": {"O1": [-1.26, 8.04, 9.21], "O2": [3.62, 6.82, 1.61], "O4": [5.3, 7.21, 11.2], "O10": [-0.58, 9.14, 1.34], "O13": [8.26, -0.48, 6.08], "O17": [0.0, -0.54, 7.77], "O18": [3.85, 8.26, 5.29], "O20": [1.84, 8.58, 3.12], "O21": [0.87, 0.29, 2.35], "O22": [4.7, 3.02, 2.01], "O24": [7.98, 8.93, 0.68], "O28": [9.42, 0.34, 3.4], "O30": [4.85, 8.72, 3.04], "O32": [0.63, 6.14, 1.69], "O33": [-0.85, 9.54, 4.1], "O39": [6.3, 5.66, 2.01], "O46": [6.17, 4.34, 11.0], "O49": [-0.25, 10.63, -0.95], "O51": [3.69, 5.85, 4.17], "O53": [7.6, 8.79, 3.46], "O55": [7.92, 9.36, 9.51], "O58": [9.18, 6.22, -0.31], "O59": [0.31, 6.22, 4.75], "O62": [2.58, 4.09, 0.51], "O63": [9.44, 8.04, 6.13], "Y64": [1.12, 10.59, 4.03], "Y65": [1.1, 10.41, 0.66], "Y72": [11.06, 6.53, 6.35], "Y73": [5.73, 5.92, 9.54], "Y77": [2.71, 2.11, 1.64], "Y78": [8.2, 4.99, 1.09], "Y81": [4.67, 4.86, 0.65], "Y89": [1.96, 6.54, 0.1], "Y90": [10.56, 0.41, 10.15], "Y92": [9.66, 10.14, 5.64], "Y93": [6.22, 7.98, 1.5], "Y100": [8.16, 8.01, 7.88], "Y103": [9.32, 8.28, 10.98], "Y104": [-0.28, 7.57, 2.95], "Nb105": [3.42, 7.58, 3.37]}}, {"charge": "+1", "unpaired_electrons": 1, "carriers": "on or beside the defect", "lowest_of_the_charges_tried_at_fermi_levels": "above 3.95 eV and below 4.43 eV", "formation_energy_in_r2scan_ev": 0.69, "correction_included_in_hse06_ev": 0.08, "bonds_of_the_added_Nb": "O at 1.96, O at 1.97, O at 1.99, O at 2.10, O at 2.15 Å", "atoms_with_most_spin": [{"atom": "Nb105", "spin": 0.77}], "unpaired_electrons_tried_in_either_method": [1], "starts": {"HSE06": 1, "r²SCAN": 11}, "largest_force_ev_per_angstrom": 0.016, "relaxed_positions_of_atoms_that_moved_over_0.15_angstrom": {"O2": [3.89, 6.75, 1.31], "O4": [5.58, 7.51, 10.82], "O20": [2.03, 8.68, 2.73], "O30": [5.35, 8.25, 3.33], "O32": [0.83, 6.08, 1.72], "O51": [3.82, 5.71, 4.03]}}, {"charge": "0", "unpaired_electrons": 2, "carriers": "on or beside the defect", "lowest_of_the_charges_tried_at_fermi_levels": "above 4.43 eV and below 4.75 eV", "formation_energy_in_r2scan_ev": 4.31, "bonds_of_the_added_Nb": "O at 1.99, O at 2.11, O at 2.14, O at 2.18, O at 2.23 Å", "atoms_with_most_spin": [{"atom": "Nb105", "spin": 1.47}], "other_minima": [{"uncorrected_energy_over_this_in_hse06_ev": 0.17, "unpaired_electrons": 0}], "unpaired_electrons_tried_in_either_method": [0, 2], "starts": {"HSE06": 2, "r²SCAN": 15}, "largest_force_ev_per_angstrom": 0.012, "relaxed_positions_of_atoms_that_moved_over_0.15_angstrom": {"O2": [3.89, 6.76, 1.31], "O4": [5.56, 7.46, 10.88], "O20": [1.99, 8.76, 2.68], "O30": [5.66, 7.85, 3.55], "O32": [0.74, 6.08, 1.67], "O51": [3.95, 5.57, 4.08], "Y79": [1.98, 4.54, 4.8], "Nb105": [3.52, 7.6, 3.25]}}, {"charge": "−1", "unpaired_electrons": 3, "carriers": "on or beside the defect", "lowest_of_the_charges_tried_at_fermi_levels": "above 4.75 eV", "formation_energy_in_r2scan_ev": 8.28, "correction_included_in_hse06_ev": 0.09, "bonds_of_the_added_Nb": "O at 2.16, O at 2.21, O at 2.26, O at 2.32, O at 2.33 Å", "atoms_with_most_spin": [{"atom": "Nb105", "spin": 2.2}, {"atom": "O18", "spin": 0.11, "from_the_added_atom_angstrom": 2.2, "bonds": "Y at 2.17, Nb at 2.21, Y at 2.26, Y at 2.57 Å"}, {"atom": "O30", "spin": 0.11, "from_the_added_atom_angstrom": 2.3, "bonds": "Y at 2.23, Y at 2.23, Nb at 2.26, Y at 2.57, Y at 2.74 Å"}], "other_minima": [{"uncorrected_energy_over_this_in_hse06_ev": -0.14, "unpaired_electrons": 3, "carriers": "some trapped elsewhere in the film"}, {"uncorrected_energy_over_this_in_hse06_ev": 0.06, "unpaired_electrons": 1}], "unpaired_electrons_tried_in_either_method": [1, 3], "starts": {"HSE06": 3, "r²SCAN": 13}, "largest_force_ev_per_angstrom": 0.025, "relaxed_positions_of_atoms_that_moved_over_0.15_angstrom": {"O4": [5.68, 7.52, 10.83], "O18": [3.81, 8.4, 5.28], "O30": [5.82, 7.78, 3.61], "O32": [0.75, 6.06, 1.67], "O46": [5.88, 4.17, 10.66], "Y69": [4.89, 6.49, 5.84], "Y79": [2.0, 4.53, 4.78], "Nb105": [3.6, 7.61, 3.22]}}]}